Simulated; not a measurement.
{"formula": "TiZnAl", "space_group": "P-6m2", "property": "orbital make-up of the electronic states", "method": {"name": "r²SCAN, with Löwdin's projections of the states", "program": "our DFT code", "known_error": "In our tests on 61 crystals, our DFT code and VASP agreed within 0.05 eV on a centre and 1 point on a share nine times in ten, but another choice of orbitals often changes a share by 10 to 60% of itself, and typically moves a centre by 0.1 eV, or by 0.3 for an early metal's d and 0.7 for a metal's p."}, "notes": ["Our DFT code projects the states on free atoms' orbitals, made orthogonal by Löwdin's method, and our own script averages over energy, so counts and shares are approximate.", "A shell's centre is the mean energy of the middle 80% of its filled states, over all its element's atoms, and its marks are the means around their 10% and 90% points. Its count includes its share of the bonds, so a formally empty shell has one too.", "In our tests against measurement (in arXiv:1505.05245 and arXiv:2007.11150), r²SCAN put the d states of Zn and Cd 1.6 to 3.2 eV too high.", "Energies are from the Fermi level, and states are counted down to −17 eV. A shell may have gaps between its marks, so its centre is a mean and needn't be a level. Weight in a distant band can pull a mark far out, and the centre too.", "Densities of states are of both spins, and are converged to about 5%, except beside narrow peaks and in dips. Those at the Fermi level are averaged over about 0.1 eV, so beside a steep edge they take in its tail.", "The rest of the states lies in shells that aren't named, such as most elements' outer s, or in no orbital, as between the atoms. Most metals' empty p shells aren't projected on, so their neighbours' counts and shares take in part of that weight."], "caution": "The crystal's structure or ground state is in some doubt; see the notes after the results.", "structure": {"cell": {"a": 4.249, "c": 2.942}, "sites": [["Ti", "1a", 0, 0, 0], ["Zn", "1d", "1/3", "2/3", 0.5], ["Al", "1f", "2/3", "1/3", 0.5]], "relaxed_in": "r²SCAN", "starting_structure": "a calculated one from the Alexandria database"}, "values": {"filled_shells": {"Ti 3d": {"electrons_per_atom": 3.1, "centre_eV": -1.52, "lower_mark_eV": -4.7, "upper_mark_eV": -0.3}, "Zn 3d": {"electrons_per_atom": 9.9, "centre_eV": -7.71, "lower_mark_eV": -7.9, "upper_mark_eV": -7.4}, "Al 3p": {"electrons_per_atom": 2.9, "centre_eV": -3.28, "lower_mark_eV": -7.2, "upper_mark_eV": -1.2}}, "states_at_the_fermi_level_per_eV_per_atom": 0.39, "mean_states_per_eV_per_atom_in_ranges_from_the_fermi_level": {"−1.5 to 0 eV": 0.59, "−0.3 to 0 eV": 0.49, "0 to 0.3 eV": 0.36, "0 to 1.5 eV": 0.74}, "shares_at_the_fermi_level_percent": {"Ti 3d": 81, "Al 3p": 8, "Zn 3d": 1, "the rest": 10}, "states_at_the_fermi_level_per_eV_per_atom_of_its_element": {"Ti 3d": 0.95, "Zn 3d": 0.016, "Al 3p": 0.097}}, "ground_state": {"method": "r²SCAN", "program": "our DFT code", "energy_above_hull_meV_per_atom": 28, "magnetic_order": "none"}, "notes_on_the_results": {"notes": ["Within 1.5 eV of the Fermi level the density of states, per eV and atom and averaged over about 0.1 eV, is highest (1.31) at +0.80 eV. Within 1.5 eV of the Fermi level it is lowest (0.36) at +0.15 eV.", "The remaining notes are on the crystal's structure and ground state.", "Another structure of this formula, one built by analogy with a form of HfZnAl, in space group Imma, lies 9 meV per atom below the crystal."]}, "run_times": {"this_property": ["Our DFT code, r²SCAN single point with density of states (3 atoms, 1,200 k-points, 7,128-point k-mesh for the density of states): 38 s on 4 vCPUs (Intel Xeon)."]}}